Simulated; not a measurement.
{"formula": "Y2PdGa2", "space_group": "C2/m", "property": "relaxed structure and formation energy", "method": {"name": "r²SCAN", "program": "dft", "known_error": "On alloys and other crystals with few anions or none in our tests, it missed measured formation enthalpies by 0.05 eV per atom and volumes by 1.5% on average. Its competing phases and elements may have used any of our builds. Put on one zero, their energies agreed within 0.13 meV per atom in nine of ten, but about one magnetic run in fifty ended in another state."}, "notes": ["A learned potential took the relaxation's first steps, and DFT finished it. No distortion of lower symmetry was looked for, except any that an order of spins or orbitals brings, so the crystal may be unstable against one.", "The hull is built from a list of measured and predicted phases of these elements, in the same method. Most of those were relaxed by a learned potential and then loosely by DFT, which in a few left the potential's cell as it was.", "In our tests the cohesive energies of 22 transition metals missed by 0.4 eV per atom on average, and a compound carries its elements' errors in proportion.", "The states at the Fermi level are averaged over about 0.1 eV.", "A label such as Y1 counts that element's sites, in the structure's order.", "The formation energy is relative to hcp Y (ferromagnetic in r²SCAN, unlike the real metal; the moments lower that metal by about 40 meV per Y atom), fcc Pd (ferromagnetic in r²SCAN, unlike the real metal; the moments lower that metal by about 10 meV per Pd atom) and α-Ga.", "Our list of phases has no other structure of this formula, so none was compared."], "structure": {"cell": {"a": 10.625, "b": 4.319, "c": 10.527, "beta": 117.4}, "sites": [["Y", "4i", 0.0109, 0, 0.3291], ["Y", "4i", 0.188, 0, 0.1145], ["Pd", "4i", 0.2743, 0, 0.6551], ["Ga", "4i", 0.3592, 0, 0.4427], ["Ga", "4i", 0.4768, 0, 0.111]], "relaxed_in": "r²SCAN", "before_relaxation": {"source": "a calculated one from the Alexandria database", "space_group": "C2/m", "cell": {"a": 10.679, "b": 4.345, "c": 10.549, "beta": 117.35}, "sites": [["Y", "4i", 0.0076, 0, 0.3277], ["Y", "4i", 0.1876, 0, 0.1141], ["Pd", "4i", 0.2757, 0, 0.6556], ["Ga", "4i", 0.359, 0, 0.4428], ["Ga", "4i", 0.4754, 0, 0.1114]]}}, "values": {"formation_energy_eV_per_atom": -0.853, "energy_above_hull_meV_per_atom": 19, "cohesive_energy_eV_per_atom": 4.46, "band_gap_eV": 0.0, "states_at_fermi_level_per_eV_per_atom": 0.52, "unenhanced_sommerfeld_coefficient_mJ_per_K2_per_mol_of_atoms": 1.23, "density_g_per_cm3": 6.56, "volume_Å3_per_atom": 21.44, "magnetic_order": "none", "dimensions_of_bonding": 3, "is_polar": false, "nearest_neighbours_Å": {"Pd–Ga": 2.53, "Ga–Ga": 2.6, "Y–Ga": 3.05}, "neighbours": {"Y1": "7 Ga (4 at 3.05, 2 at 3.23 and 1 at 3.33 Å), 4 Pd (2 at 3.09, 1 at 3.11 and 1 at 3.28 Å) and 4 Y (1 at 3.54, 1 at 3.71 and 2 at 3.80 Å)", "Y2": "6 Ga (1 at 3.08, 3 at 3.09 and 2 at 3.10 Å), 2 Pd at 3.13 Å and 6 Y at 3.54 to 3.89 Å", "Pd": "4 Ga (2 at 2.53, 1 at 2.66 and 1 at 2.77 Å) and 6 Y at 3.09 to 3.28 Å", "Ga1": "3 Pd (2 at 2.53 and 1 at 2.77 Å), 1 Ga at 2.66 Å and 6 Y at 3.05 to 3.33 Å", "Ga2": "1 Ga at 2.60 Å, 1 Pd at 2.66 Å (Ga–Ga–Pd 108°) and 7 Y (2 at 3.05, 3 at 3.09 and 2 at 3.10 Å)"}, "shortest_distances_of_other_pairs_Å": {"Pd–Pd": 3.75}, "lowest_mixture_of_other_formulas": [{"formula": "YPdGa", "space_group": "Pnma", "share_of_atoms": 0.6, "formation_energy_eV_per_atom": -0.944, "structure_is_from": "the Materials Project"}, {"formula": "YGa", "space_group": "Cmcm", "share_of_atoms": 0.4, "formation_energy_eV_per_atom": -0.764, "structure_is_from": "the Materials Project"}], "energy_above_that_mixture_meV_per_atom": 19}, "notes_on_the_results": {"notes": ["The relaxed crystal is itself among the listed phases, one from Alexandria.", "No lower state came from starting with parallel or opposed spins."]}, "run_times": {"relaxation_and_ground_state": ["The learned potential PET-MAD, first guess at the structure, which DFT may not use (10 atoms): 13 s on 4 vCPUs (AMD EPYC).", "r²SCAN single point, 3 runs (10 atoms): from 13 s (162 k-points, light settings) to 21 s (48 k-points, spin-polarised) on 4 vCPUs (AMD EPYC), summing to 50 s.", "r²SCAN single point, 9 runs: from 9 s (10 atoms, 192 k-points, spin-polarised, light settings) to 33 s (20 atoms, 96 k-points, spin-polarised, light settings) on 16 vCPUs (AMD EPYC), summing to 2.2 min.", "r²SCAN relaxation (10 atoms, 200 k-points, 6 steps): 23 s on 16 vCPUs (AMD EPYC).", "r²SCAN single point with band energies (10 atoms, 240 k-points, bands at 283 k-points): 21 s on 16 vCPUs (AMD EPYC).", "Together these used 52 vCPU-minutes."]}}